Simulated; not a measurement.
{"formula": "La6Mg4Pd13", "space_group": "Im-3m", "property": "relaxed structure and formation energy", "method": {"name": "r²SCAN", "program": "dft", "known_error": "On alloys and other crystals with few anions or none in our tests, it missed measured formation enthalpies by 0.05 eV per atom and volumes by 1.5% on average. Its competing phases and elements may have used any of our builds. Put on one zero, their energies agreed within 0.13 meV per atom in nine of ten, but about one magnetic run in fifty ended in another state."}, "notes": ["A learned potential took the relaxation's first steps, and DFT finished it. No distortion of lower symmetry was looked for, except any that an order of spins or orbitals brings, so the crystal may be unstable against one.", "The hull is built from a list of measured and predicted phases of these elements, in the same method. Most of those were relaxed by a learned potential and then loosely by DFT, which in a few left the potential's cell as it was.", "In our tests the cohesive energies of 22 transition metals missed by 0.4 eV per atom on average, and a compound carries its elements' errors in proportion.", "The states at the Fermi level are averaged over about 0.1 eV.", "A label such as Pd1 counts that element's sites, in the structure's order.", "The formation energy is relative to double hcp La, hcp Mg and fcc Pd (ferromagnetic in r²SCAN, unlike the real metal; the moments lower that metal by about 10 meV per Pd atom).", "Our list of phases has no other structure of this formula, so none was compared."], "values": {"formation_energy_eV_per_atom": -0.815, "energy_above_hull_meV_per_atom": 3, "cohesive_energy_eV_per_atom": 4.46, "band_gap_eV": 0.0, "states_at_fermi_level_per_eV_per_atom": 0.32, "unenhanced_sommerfeld_coefficient_mJ_per_K2_per_mol_of_atoms": 0.76, "density_g_per_cm3": 8.05, "volume_Å3_per_atom": 20.74, "magnetic_order": "none", "dimensions_of_bonding": 3, "is_polar": false, "nearest_neighbours_Å": {"Mg–Pd": 2.73, "La–Pd": 3.0}, "neighbours": {"La": "9 Pd (4 at 3.00, 1 at 3.01 and 4 at 3.31 Å) and 4 Mg at 3.52 Å", "Mg": "6 Pd at 2.73 Å and 6 La at 3.52 Å [icosahedron]", "Pd1": "6 La at 3.01 Å [octahedron]", "Pd2": "2 Mg at 2.73 Å, 6 Pd (4 at 2.84 and 2 at 3.26 Å) and 4 La (2 at 3.00 and 2 at 3.31 Å)"}, "shortest_distances_of_other_pairs_Å": {"La–La": 3.83}, "lowest_mixture_of_other_formulas": [{"formula": "La3Pd5", "space_group": "Fdd2", "share_of_atoms": 0.522, "formation_energy_eV_per_atom": -0.879, "structure_is_by_analogy": true}, {"formula": "MgPd", "space_group": "Pm-3m", "share_of_atoms": 0.348, "formation_energy_eV_per_atom": -0.717, "structure_is_from": "the Materials Project"}, {"formula": "LaPd", "space_group": "Cmcm", "share_of_atoms": 0.13, "formation_energy_eV_per_atom": -0.844, "structure_is_from": "the Materials Project"}], "energy_above_that_mixture_meV_per_atom": 3}, "structure": {"cell": {"a": 9.845}, "sites": [["La", "12e", 0.3056, 0, 0], ["Mg", "8c", 0.25, 0.25, 0.25], ["Pd", "2a", 0, 0, 0], ["Pd", "24h", 0, 0.3345, 0.3345]], "relaxed_in": "r²SCAN", "before_relaxation": {"source": "a guess, made by putting other elements into another crystal's structure, and relaxing or resizing it with learned potentials", "space_group": "Im-3m", "cell": {"a": 9.839}, "sites": [["La", "12e", 0.3061, 0, 0], ["Mg", "8c", 0.25, 0.25, 0.25], ["Pd", "2a", 0, 0, 0], ["Pd", "24h", 0, 0.3302, 0.3302]]}}, "notes_on_the_results": {"notes": ["The relaxed crystal is itself among the listed phases, one built by analogy with a form of La₆Pd₁₃Zn₄.", "No lower state came from starting with parallel or opposed spins."]}, "run_times": {"relaxation_and_ground_state": ["The learned potential PET-MAD, first guess at the structure, which DFT may not use (23 atoms): 12 s on 4 vCPUs (AMD EPYC).", "r²SCAN single point, 6 runs (23 atoms): from 23 s (4×4×4 k-mesh, light settings) to 59 s (6×6×6 k-mesh) on 4 vCPUs (Intel Xeon), summing to 4.5 min.", "r²SCAN single point, 5 runs (spin-polarised, light settings): from 22 s (23 atoms, 4×4×4 k-mesh) to 1.8 min (46 atoms, 32 k-points) on 16 vCPUs (Intel Xeon), summing to 4.5 min.", "r²SCAN relaxation (23 atoms, 5×5×5 k-mesh, 5 steps): 24 s on 16 vCPUs (Intel Xeon).", "r²SCAN single point with band energies (23 atoms, 5×5×5 k-mesh, bands at 29 k-points): 23 s on 16 vCPUs (Intel Xeon).", "Together these used 1.7 vCPU-hours."]}}